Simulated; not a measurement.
{"formula": "Sc2NiGe2", "space_group": "C2/m", "property": "plasma frequency and Fermi velocity", "method": {"name": "r²SCAN", "program": "The DFT code and BoltzTraP2 26.3.1", "known_error": "In our tests on 28 metals, its plasma frequencies missed the measured ones by 13% in the median and were mostly too high, most of all in the magnets Fe and FeSn, at 1.7 and 2.6 times the measured."}, "notes": ["BoltzTraP2 interpolated the bands from 907 irreducible k-points. The sums over the Fermi surface are at 300 K, without spin–orbit coupling. The plasma frequency is Drude's, unscreened. All electrons are taken to have one mean free path λ, which isn't calculated. Correlations that make electrons heavier are left out.", "These are the figures of the magnetic order that is given, and can change much with that order.", "The remaining notes are on the crystal's structure and ground state.", "r²SCAN can give a metal moments that are too large, or that the real one lacks, and can choose the wrong order."], "structure": {"cell": {"a": 9.852, "b": 4.044, "c": 9.604, "beta": 117.56}, "sites": [["Sc", "4i", 0.0058, 0, 0.3296], ["Sc", "4i", 0.1836, 0, 0.1048], ["Ni", "4i", 0.2771, 0, 0.6483], ["Ge", "4i", 0.3514, 0, 0.4328], ["Ge", "4i", 0.4786, 0, 0.1222]], "relaxed_in": "r²SCAN", "starting_structure": "a calculated one from the Open Quantum Materials Database"}, "values": {"plasma_frequency_eV": 2.74, "rms_fermi_velocity_1e5_m_per_s": 3.17, "resistivity_times_mean_free_path_1e-16_ohm_m2": 22.8, "lowest_plasma_frequency_eV": 2.43, "highest_plasma_frequency_eV": 2.95, "resistivity_times_mean_free_path_along_best_axis_1e-16_ohm_m2": 19.1, "resistivity_times_mean_free_path_along_worst_axis_1e-16_ohm_m2": 27.5, "spin_polarisation_of_current_percent": 18}, "ground_state": {"method": "r²SCAN", "program": "dft", "energy_above_hull_meV_per_atom": 13, "magnetic_order": "ferromagnetic"}, "notes_on_the_results": {"notes": ["The plasma frequency is 2.95 eV at 19° from a, 2.82 along b and 2.43 at 19° from the normal to the ab plane, with a root mean square of 2.74.", "The resistivity times λ is 19.1 × 10⁻¹⁶ Ω m² at 8° from [10−1], 23.4 along b and 27.5 at 9° from [101], with a harmonic mean of 22.8.", "The mean plasma frequency is 2.10 eV for the majority spin and 1.76 eV for the minority spin, which add in squares. In these sums the two spins have 0.35 and 0.13 states per eV and atom, with root-mean-square velocities of 2.86 and 3.86 × 10⁵ m/s. With one relaxation time, the current's spin polarisation is 18%, in favour of the majority spin."]}, "run_times": {"this_property": ["r²SCAN single point with band energies, 6 runs (10 atoms, 784 k-points, spin-polarised): from 47 s (bands at 326 k-points) to 93 s (bands at 134 k-points) on 16 vCPUs (AMD EPYC), summing to 6.0 min.", "BoltzTraP2, band interpolation and Boltzmann transport, 3 runs (10 atoms, 13 bands): from 4 s (134 irreducible k-points) to 9 s (907 irreducible k-points) on 4 vCPUs (AMD EPYC), summing to 18 s.", "Together these used 98 vCPU-minutes."]}}